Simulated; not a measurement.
{"formula": "BaCu3GaS4", "space_group": "P3_221", "property": "electric field gradients and quadrupole couplings", "method": {"name": "r²SCAN", "program": "dft", "known_error": "In our tests on 74 crystals, 83 quadrupole couplings of various elements lay typically 10% from the measured ones, and within 25% four times in five, though small ones can be far off."}, "notes": ["The gradients are for atoms at rest. Vzz is the tensor's principal value of largest size. A coupling is the size of eQVzz/h, for the isotope's tabulated quadrupole moment Q (Stone, IAEA, INDC(NDS)-0833, 2021). A site's number counts its element's sites in the structure's order.", "The remaining notes are on the crystal's structure and ground state.", "r²SCAN puts Cu's and Ag's filled d levels too high, so such a compound's gap is typically 0.6 to 1.1 eV too narrow, and can close."], "caution": "Some of these results are doubtful; see the notes after them.", "structure": {"cell": {"a": 6.316, "c": 15.539}, "sites": [["Ba", "3a", 0.4603, 0, "2/3"], ["Cu", "3b", 0.7879, 0, "1/6"], ["Cu", "6c", 0.0693, 0.4518, 0.5833], ["Ga", "3b", 0.2813, 0, "1/6"], ["S", "6c", 0.0393, 0.5387, 0.9441], ["S", "6c", 0.1137, 0.7904, 0.5017]], "relaxed_in": "r²SCAN", "starting_structure": "a calculated one from the Open Quantum Materials Database"}, "values": {"sites": {"Ba": {"Vzz_1e21_V_per_m2": 6.78, "asymmetry": 0.41, "isotope": "137Ba", "quadrupole_coupling_size_MHz": 38.7, "highest_NQR_line_MHz": 19.9}, "Cu1": {"Vzz_1e21_V_per_m2": -1.41, "asymmetry": 0.89, "Vzz_axis": "towards a neighbouring Cu", "isotope": "63Cu", "quadrupole_coupling_size_MHz": 7.51, "highest_NQR_line_MHz": 4.22}, "Cu2": {"Vzz_1e21_V_per_m2": -1.35, "asymmetry": 0.63, "Vzz_axis": "towards a neighbouring S", "isotope": "63Cu", "quadrupole_coupling_size_MHz": 7.17, "highest_NQR_line_MHz": 3.82}, "Ga": {"Vzz_1e21_V_per_m2": 2.83, "asymmetry": 0.73, "isotope": "69Ga", "quadrupole_coupling_size_MHz": 11.7, "highest_NQR_line_MHz": 6.35}, "S1": {"Vzz_1e21_V_per_m2": -8.19, "asymmetry": 0.51, "isotope": "33S", "quadrupole_coupling_size_MHz": 13.7, "highest_NQR_line_MHz": 7.16}, "S2": {"Vzz_1e21_V_per_m2": -8.47, "asymmetry": 0.58, "isotope": "33S", "quadrupole_coupling_size_MHz": 14.2, "highest_NQR_line_MHz": 7.49}}}, "ground_state": {"method": "r²SCAN", "program": "dft", "energy_above_hull_meV_per_atom": 8, "magnetic_order": "none"}, "notes_on_the_results": {"notes": ["By Löwdin's projections, Cu1's d orbitals hold 9.84 electrons, and dxy + dx²−y² − (dxz + dyz)/2 − dz² is 0.00, with z along the axis of Vzz; Cu2's d orbitals hold 9.81 electrons, and dxy + dx²−y² − (dxz + dyz)/2 − dz² is 0.00, with z along the axis of Vzz. These counts move charge from anions to cations, so they compare only between sites with like neighbours, and to about 0.03 electron. A positive imbalance makes Vzz more positive, but uneven p orbitals, which aren't counted, often outweigh it.", "Where the asymmetry is near 1, Vzz's sign and axis say little."]}, "run_times": {"this_property": ["r²SCAN single point with electric field gradients (27 atoms, 72 k-points): 62 s on 4 vCPUs (AMD EPYC).", "r²SCAN single point (27 atoms, 72 k-points): 85 s on 4 vCPUs (AMD EPYC).", "Together these used 9.8 vCPU-minutes."]}}